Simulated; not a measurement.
{"series": "A free film of HfO2, 6 layers of cations thick, with 4 in each, at its crystal's own lattice, doped with 1 × (2 N for O and 1 O vacancy) in the cell", "what_changes": "the phase and its face", "about": "These values are gathered from the members' own records, and the series may have further members that aren't given here. A pair of members is compared in the methods that have both. The methods disagree on it if two put it in opposite orders, each by more than any stated margin, and it's otherwise too close to tell if one is within that margin. Signs are counted likewise. A percentage is null where the mean size is within the margin. Agreement between methods doesn't show that they're right.", "quantities": [{"quantity": "the segregation energy from the middle to the top layer, in eV for each atom of the first-named dopant", "methods_and_checks": ["Single points, in VASP unless another code is named, on r²SCAN+rVV10 structures that the learned potential PET-MAD searched, at 0 K with static nuclei. One-shot HSE06 is HSE06's energy and levels on r²SCAN+rVV10's orbitals, without self-consistency. Each member is in the lowest form that was found to keep its phase and its dopants' depth, and their sites in those needn't be alike. r²SCAN+rVV10's segregation energies, against 4 estimated from annealed surfaces (Y in ZrO2 and Al2O3, Ca in MgO and Mg in Al2O3): 143% off on average (our mark is 50%), and 3 are too large in size; 4 of 4 have the right sign. This missed our marks. Their trends across dopants, and the solution energies, are unchecked. A search with twice the effort, from another seed, found a lower form, by over 0.05 eV a cell, in 3 of 35 of the dopants' depths that keep their phase. The largest gain was 1.05 eV a cell, or 70% of their mean solution energy."], "members": [{"member": "antipolar orthorhombic (Pbca), (001)", "note": "Its record lists doubts. With the dopants in the second layer, the O vacancy has ended at or partly at the top face, so the values there include its own segregation. With the dopants in the middle, the bonds of a face's layer change by 0.45 Å, though the film passes our mark, so the values that count from it include that rearrangement. Both faces are grooved, as each outer plane has only half of its cations, in ridges. The layers here are equal groups of cations in order of height, so the top one is the ridge and half of the plane under it, and the second has the rest of that plane and half of the next. The middle has that one's other half, so a dopant there can lie as near a face as one in the second layer. Depths count from halfway up the ridge.", "r²SCAN+rVV10": -1.126, "r²SCAN": -1.098, "PBEsol": -1.07, "LDA": -1.115, "one-shot HSE06": -1.085}, {"member": "monoclinic (P2₁/c), (-111)", "note": "Its record lists doubts. With the dopants in the second layer, the O vacancy has ended at or partly at the top face, so the values there include its own segregation.", "r²SCAN+rVV10": -0.593, "r²SCAN": -0.551, "PBEsol": -0.486, "LDA": -0.54, "one-shot HSE06": -0.49}, {"member": "monoclinic (P2₁/c), (001)", "note": "Its record lists doubts. With the dopants in the second layer, the O vacancy has ended at or partly at the top face, so the values there include its own segregation.", "r²SCAN+rVV10": -0.746, "r²SCAN": -0.668, "PBEsol": -0.734, "LDA": -0.905, "one-shot HSE06": -0.641}, {"member": "monoclinic (P2₁/c), (111)", "note": "Its record lists doubts. With the dopants in the second layer, the O vacancy has ended at or partly at the top face, so the values there include its own segregation.", "r²SCAN+rVV10": -0.643, "r²SCAN": -0.595, "PBEsol": -0.562, "LDA": -0.637, "one-shot HSE06": -0.558}, {"member": "polar orthorhombic (Pca2₁), (001), with 2 × (OH⁻ added on the polarisation's positive face and H⁺ added on its negative one)", "note": "Its record lists doubts. With the dopants in the middle, the bonds of a face's layer change by 0.39 Å, though the film passes our mark, so the values that count from it include that rearrangement. Its top is the polarisation's negative face.", "r²SCAN+rVV10": -0.999, "r²SCAN": -0.974, "PBEsol": -0.909, "LDA": -0.965, "one-shot HSE06": -0.913}, {"member": "polar orthorhombic (Pca2₁), (010)", "note": "Its record lists doubts. With the dopants in the middle, the bonds of a face's layer change by 0.34 Å, though the film passes our mark, so the values that count from it include that rearrangement.", "r²SCAN+rVV10": -0.156, "r²SCAN": -0.122, "PBEsol": -0.094, "LDA": -0.128, "one-shot HSE06": -0.113}, {"member": "polar orthorhombic (Pca2₁), (100)", "note": "Its record lists doubts. With the dopants in the middle, the bonds of a face's layer change by 0.32 Å, though the film passes our mark, so the values that count from it include that rearrangement.", "r²SCAN+rVV10": -0.497, "r²SCAN": -0.512, "PBEsol": -0.473, "LDA": -0.46, "one-shot HSE06": -0.561}, {"member": "polar orthorhombic (Pca2₁), (111), with 1 × (OH⁻ added on the polarisation's positive face and H⁺ added on its negative one)", "note": "Its record lists doubts. Its top is the polarisation's negative face.", "r²SCAN+rVV10": -0.851, "r²SCAN": -0.844, "PBEsol": -0.682, "LDA": -0.655, "one-shot HSE06": -0.765}, {"member": "tetragonal (P4₂/nmc), (101)", "note": "Its record lists doubts. With the dopants in the middle, the bonds of a face's layer change by 0.35 Å, though the film passes our mark, so the values that count from it include that rearrangement.", "r²SCAN+rVV10": -0.304, "r²SCAN": -0.321, "PBEsol": -0.281, "LDA": -0.273, "one-shot HSE06": -0.32}], "agreement": {"margin": 0.03, "all methods": {"on_each_member's_sign": {"agree": 9, "disagree": 0}, "on_each_pair's_order": {"agree": 32, "disagree": 2, "too_close_to_tell": 2}}, "r²SCAN against r²SCAN+rVV10": {"on_each_member's_sign": {"agree": 9, "disagree": 0}, "on_each_pair's_order": {"agree": 36, "disagree": 0}, "mean_difference": 0.0256, "mean_absolute_difference_as_percent_of_the_mean_size": 5.0, "mean_absolute_difference_in_changes_between_members_as_percent_of_their_mean_size": 9.5}, "PBEsol against r²SCAN+rVV10": {"on_each_member's_sign": {"agree": 9, "disagree": 0}, "on_each_pair's_order": {"agree": 34, "disagree": 1, "too_close_to_tell": 1}, "mean_difference": 0.0693, "mean_absolute_difference_as_percent_of_the_mean_size": 10.5, "mean_absolute_difference_in_changes_between_members_as_percent_of_their_mean_size": 15.2}, "LDA against r²SCAN+rVV10": {"on_each_member's_sign": {"agree": 9, "disagree": 0}, "on_each_pair's_order": {"agree": 34, "disagree": 1, "too_close_to_tell": 1}, "mean_difference": 0.0263, "mean_absolute_difference_as_percent_of_the_mean_size": 9.4, "mean_absolute_difference_in_changes_between_members_as_percent_of_their_mean_size": 23.7}, "one-shot HSE06 against r²SCAN+rVV10": {"on_each_member's_sign": {"agree": 9, "disagree": 0}, "on_each_pair's_order": {"agree": 34, "disagree": 1, "too_close_to_tell": 1}, "mean_difference": 0.0521, "mean_absolute_difference_as_percent_of_the_mean_size": 10.6, "mean_absolute_difference_in_changes_between_members_as_percent_of_their_mean_size": 17.1}}}, {"quantity": "the segregation energy from the middle to the second layer, in eV for each atom of the first-named dopant", "methods_and_checks": ["Single points, in VASP unless another code is named, on r²SCAN+rVV10 structures that the learned potential PET-MAD searched, at 0 K with static nuclei. One-shot HSE06 is HSE06's energy and levels on r²SCAN+rVV10's orbitals, without self-consistency. Each member is in the lowest form that was found to keep its phase and its dopants' depth, and their sites in those needn't be alike. r²SCAN+rVV10's segregation energies, against 4 estimated from annealed surfaces (Y in ZrO2 and Al2O3, Ca in MgO and Mg in Al2O3): 143% off on average (our mark is 50%), and 3 are too large in size; 4 of 4 have the right sign. This missed our marks. Their trends across dopants, and the solution energies, are unchecked. A search with twice the effort, from another seed, found a lower form, by over 0.05 eV a cell, in 3 of 35 of the dopants' depths that keep their phase. The largest gain was 1.05 eV a cell, or 70% of their mean solution energy."], "members": [{"member": "antipolar orthorhombic (Pbca), (001)", "note": "Its record lists doubts. With the dopants in the second layer, the O vacancy has ended at or partly at the top face, so the values there include its own segregation. With the dopants in the middle, the bonds of a face's layer change by 0.45 Å, though the film passes our mark, so the values that count from it include that rearrangement. Both faces are grooved, as each outer plane has only half of its cations, in ridges. The layers here are equal groups of cations in order of height, so the top one is the ridge and half of the plane under it, and the second has the rest of that plane and half of the next. The middle has that one's other half, so a dopant there can lie as near a face as one in the second layer. Depths count from halfway up the ridge.", "r²SCAN+rVV10": -0.57, "r²SCAN": -0.58, "PBEsol": -0.563, "LDA": -0.551, "one-shot HSE06": -0.601}, {"member": "monoclinic (P2₁/c), (-111)", "note": "Its record lists doubts. With the dopants in the second layer, the O vacancy has ended at or partly at the top face, so the values there include its own segregation.", "r²SCAN+rVV10": -0.488, "r²SCAN": -0.427, "PBEsol": -0.415, "LDA": -0.521, "one-shot HSE06": -0.412}, {"member": "monoclinic (P2₁/c), (001)", "note": "Its record lists doubts. With the dopants in the second layer, the O vacancy has ended at or partly at the top face, so the values there include its own segregation.", "r²SCAN+rVV10": -0.36, "r²SCAN": -0.334, "PBEsol": -0.332, "LDA": -0.409, "one-shot HSE06": -0.356}, {"member": "monoclinic (P2₁/c), (111)", "note": "Its record lists doubts. With the dopants in the second layer, the O vacancy has ended at or partly at the top face, so the values there include its own segregation.", "r²SCAN+rVV10": -0.389, "r²SCAN": -0.375, "PBEsol": -0.36, "LDA": -0.362, "one-shot HSE06": -0.373}, {"member": "polar orthorhombic (Pca2₁), (010)", "note": "Its record lists doubts. With the dopants in the middle, the bonds of a face's layer change by 0.34 Å, though the film passes our mark, so the values that count from it include that rearrangement.", "r²SCAN+rVV10": -0.139, "r²SCAN": -0.127, "PBEsol": -0.083, "LDA": -0.068, "one-shot HSE06": -0.106}, {"member": "polar orthorhombic (Pca2₁), (100)", "note": "Its record lists doubts. With the dopants in the middle, the bonds of a face's layer change by 0.32 Å, though the film passes our mark, so the values that count from it include that rearrangement.", "r²SCAN+rVV10": -0.27, "r²SCAN": -0.262, "PBEsol": -0.27, "LDA": -0.286, "one-shot HSE06": -0.314}, {"member": "tetragonal (P4₂/nmc), (101)", "note": "Its record lists doubts. With the dopants in the middle, the bonds of a face's layer change by 0.35 Å, though the film passes our mark, so the values that count from it include that rearrangement.", "r²SCAN+rVV10": -0.548, "r²SCAN": -0.551, "PBEsol": -0.549, "LDA": -0.582, "one-shot HSE06": -0.574}], "agreement": {"margin": 0.03, "all methods": {"on_each_member's_sign": {"agree": 7, "disagree": 0}, "on_each_pair's_order": {"agree": 18, "disagree": 1, "too_close_to_tell": 2}}, "r²SCAN against r²SCAN+rVV10": {"on_each_member's_sign": {"agree": 7, "disagree": 0}, "on_each_pair's_order": {"agree": 19, "disagree": 0, "too_close_to_tell": 2}, "mean_difference": 0.0154, "mean_absolute_difference_as_percent_of_the_mean_size": 4.8, "mean_absolute_difference_in_changes_between_members_as_percent_of_their_mean_size": 14.0}, "PBEsol against r²SCAN+rVV10": {"on_each_member's_sign": {"agree": 7, "disagree": 0}, "on_each_pair's_order": {"agree": 19, "disagree": 0, "too_close_to_tell": 2}, "mean_difference": 0.0274, "mean_absolute_difference_as_percent_of_the_mean_size": 7.0, "mean_absolute_difference_in_changes_between_members_as_percent_of_their_mean_size": 18.0}, "LDA against r²SCAN+rVV10": {"on_each_member's_sign": {"agree": 7, "disagree": 0}, "on_each_pair's_order": {"agree": 18, "disagree": 0, "too_close_to_tell": 3}, "mean_difference": -0.00214, "mean_absolute_difference_as_percent_of_the_mean_size": 9.0, "mean_absolute_difference_in_changes_between_members_as_percent_of_their_mean_size": 27.0}, "one-shot HSE06 against r²SCAN+rVV10": {"on_each_member's_sign": {"agree": 7, "disagree": 0}, "on_each_pair's_order": {"agree": 19, "disagree": 0, "too_close_to_tell": 2}, "mean_difference": 0.004, "mean_absolute_difference_as_percent_of_the_mean_size": 8.3, "mean_absolute_difference_in_changes_between_members_as_percent_of_their_mean_size": 26.8}}}, {"quantity": "the segregation energy from the second to the top layer, in eV for each atom of the first-named dopant", "methods_and_checks": ["Single points, in VASP unless another code is named, on r²SCAN+rVV10 structures that the learned potential PET-MAD searched, at 0 K with static nuclei. One-shot HSE06 is HSE06's energy and levels on r²SCAN+rVV10's orbitals, without self-consistency. Each member is in the lowest form that was found to keep its phase and its dopants' depth, and their sites in those needn't be alike. r²SCAN+rVV10's segregation energies, against 4 estimated from annealed surfaces (Y in ZrO2 and Al2O3, Ca in MgO and Mg in Al2O3): 143% off on average (our mark is 50%), and 3 are too large in size; 4 of 4 have the right sign. This missed our marks. Their trends across dopants, and the solution energies, are unchecked. A search with twice the effort, from another seed, found a lower form, by over 0.05 eV a cell, in 3 of 35 of the dopants' depths that keep their phase. The largest gain was 1.05 eV a cell, or 70% of their mean solution energy."], "members": [{"member": "antipolar orthorhombic (Pbca), (001)", "note": "Its record lists doubts. With the dopants in the second layer, the O vacancy has ended at or partly at the top face, so the values there include its own segregation. With the dopants in the middle, the bonds of a face's layer change by 0.45 Å, though the film passes our mark, so the values that count from it include that rearrangement. Both faces are grooved, as each outer plane has only half of its cations, in ridges. The layers here are equal groups of cations in order of height, so the top one is the ridge and half of the plane under it, and the second has the rest of that plane and half of the next. The middle has that one's other half, so a dopant there can lie as near a face as one in the second layer. Depths count from halfway up the ridge.", "r²SCAN+rVV10": -0.555, "r²SCAN": -0.518, "PBEsol": -0.506, "LDA": -0.563, "one-shot HSE06": -0.484}, {"member": "monoclinic (P2₁/c), (-111)", "note": "Its record lists doubts. With the dopants in the second layer, the O vacancy has ended at or partly at the top face, so the values there include its own segregation.", "r²SCAN+rVV10": -0.105, "r²SCAN": -0.123, "PBEsol": -0.071, "LDA": -0.019, "one-shot HSE06": -0.078}, {"member": "monoclinic (P2₁/c), (001)", "note": "Its record lists doubts. With the dopants in the second layer, the O vacancy has ended at or partly at the top face, so the values there include its own segregation.", "r²SCAN+rVV10": -0.387, "r²SCAN": -0.334, "PBEsol": -0.402, "LDA": -0.496, "one-shot HSE06": -0.285}, {"member": "monoclinic (P2₁/c), (111)", "note": "Its record lists doubts. With the dopants in the second layer, the O vacancy has ended at or partly at the top face, so the values there include its own segregation.", "r²SCAN+rVV10": -0.253, "r²SCAN": -0.221, "PBEsol": -0.202, "LDA": -0.274, "one-shot HSE06": -0.185}, {"member": "polar orthorhombic (Pca2₁), (010)", "note": "Its record lists doubts. With the dopants in the middle, the bonds of a face's layer change by 0.34 Å, though the film passes our mark, so the values that count from it include that rearrangement.", "r²SCAN+rVV10": -0.017, "r²SCAN": 0.004, "PBEsol": -0.012, "LDA": -0.06, "one-shot HSE06": -0.008}, {"member": "polar orthorhombic (Pca2₁), (100)", "note": "Its record lists doubts. With the dopants in the middle, the bonds of a face's layer change by 0.32 Å, though the film passes our mark, so the values that count from it include that rearrangement.", "r²SCAN+rVV10": -0.227, "r²SCAN": -0.25, "PBEsol": -0.202, "LDA": -0.174, "one-shot HSE06": -0.247}, {"member": "tetragonal (P4₂/nmc), (101)", "note": "Its record lists doubts. With the dopants in the middle, the bonds of a face's layer change by 0.35 Å, though the film passes our mark, so the values that count from it include that rearrangement.", "r²SCAN+rVV10": 0.244, "r²SCAN": 0.23, "PBEsol": 0.267, "LDA": 0.309, "one-shot HSE06": 0.254}], "agreement": {"margin": 0.03, "all methods": {"on_each_member's_sign": {"agree": 5, "disagree": 0, "too_close_to_tell": 2}, "on_each_pair's_order": {"agree": 19, "disagree": 2}}, "r²SCAN against r²SCAN+rVV10": {"on_each_member's_sign": {"agree": 6, "disagree": 0, "too_close_to_tell": 1}, "on_each_pair's_order": {"agree": 20, "disagree": 0, "too_close_to_tell": 1}, "mean_difference": 0.0126, "mean_absolute_difference_as_percent_of_the_mean_size": 11.1, "mean_absolute_difference_in_changes_between_members_as_percent_of_their_mean_size": 11.7}, "PBEsol against r²SCAN+rVV10": {"on_each_member's_sign": {"agree": 6, "disagree": 0, "too_close_to_tell": 1}, "on_each_pair's_order": {"agree": 20, "disagree": 0, "too_close_to_tell": 1}, "mean_difference": 0.0246, "mean_absolute_difference_as_percent_of_the_mean_size": 11.3, "mean_absolute_difference_in_changes_between_members_as_percent_of_their_mean_size": 9.0}, "LDA against r²SCAN+rVV10": {"on_each_member's_sign": {"agree": 5, "disagree": 0, "too_close_to_tell": 2}, "on_each_pair's_order": {"agree": 19, "disagree": 1, "too_close_to_tell": 1}, "mean_difference": 0.00329, "mean_absolute_difference_as_percent_of_the_mean_size": 21.5, "mean_absolute_difference_in_changes_between_members_as_percent_of_their_mean_size": 26.6}, "one-shot HSE06 against r²SCAN+rVV10": {"on_each_member's_sign": {"agree": 6, "disagree": 0, "too_close_to_tell": 1}, "on_each_pair's_order": {"agree": 20, "disagree": 0, "too_close_to_tell": 1}, "mean_difference": 0.0381, "mean_absolute_difference_as_percent_of_the_mean_size": 17.2, "mean_absolute_difference_in_changes_between_members_as_percent_of_their_mean_size": 16.7}}}, {"quantity": "the solution energy in the middle, against free NH3 and H2O at 0 K, in eV for each atom of the first-named dopant", "methods_and_checks": ["Single points, in VASP unless another code is named, on r²SCAN+rVV10 structures that the learned potential PET-MAD searched, at 0 K with static nuclei. One-shot HSE06 is HSE06's energy and levels on r²SCAN+rVV10's orbitals, without self-consistency. Each member is in the lowest form that was found to keep its phase and its dopants' depth, and their sites in those needn't be alike. r²SCAN+rVV10's segregation energies, against 4 estimated from annealed surfaces (Y in ZrO2 and Al2O3, Ca in MgO and Mg in Al2O3): 143% off on average (our mark is 50%), and 3 are too large in size; 4 of 4 have the right sign. This missed our marks. Their trends across dopants, and the solution energies, are unchecked. A search with twice the effort, from another seed, found a lower form, by over 0.05 eV a cell, in 3 of 35 of the dopants' depths that keep their phase. The largest gain was 1.05 eV a cell, or 70% of their mean solution energy."], "members": [{"member": "antipolar orthorhombic (Pbca), (001)", "note": "Its record lists doubts. With the dopants in the second layer, the O vacancy has ended at or partly at the top face, so the values there include its own segregation. With the dopants in the middle, the bonds of a face's layer change by 0.45 Å, though the film passes our mark, so the values that count from it include that rearrangement. Both faces are grooved, as each outer plane has only half of its cations, in ridges. The layers here are equal groups of cations in order of height, so the top one is the ridge and half of the plane under it, and the second has the rest of that plane and half of the next. The middle has that one's other half, so a dopant there can lie as near a face as one in the second layer. Depths count from halfway up the ridge.", "r²SCAN+rVV10": 3.29, "r²SCAN": 3.22, "PBEsol": 2.924, "LDA": 3.143, "one-shot HSE06": 2.936}, {"member": "monoclinic (P2₁/c), (-111)", "note": "Its record lists doubts. With the dopants in the second layer, the O vacancy has ended at or partly at the top face, so the values there include its own segregation.", "r²SCAN+rVV10": 3.405, "r²SCAN": 3.322, "PBEsol": 3.007, "LDA": 3.264, "one-shot HSE06": 3.05}, {"member": "monoclinic (P2₁/c), (001)", "note": "Its record lists doubts. With the dopants in the second layer, the O vacancy has ended at or partly at the top face, so the values there include its own segregation.", "r²SCAN+rVV10": 3.438, "r²SCAN": 3.365, "PBEsol": 3.051, "LDA": 3.299, "one-shot HSE06": 3.106}, {"member": "monoclinic (P2₁/c), (111)", "note": "Its record lists doubts. With the dopants in the second layer, the O vacancy has ended at or partly at the top face, so the values there include its own segregation.", "r²SCAN+rVV10": 3.405, "r²SCAN": 3.318, "PBEsol": 3.012, "LDA": 3.273, "one-shot HSE06": 3.047}, {"member": "polar orthorhombic (Pca2₁), (001), with 2 × (OH⁻ added on the polarisation's positive face and H⁺ added on its negative one)", "note": "Its record lists doubts. With the dopants in the middle, the bonds of a face's layer change by 0.39 Å, though the film passes our mark, so the values that count from it include that rearrangement. Its top is the polarisation's negative face.", "r²SCAN+rVV10": 3.03, "r²SCAN": 2.946, "PBEsol": 2.674, "LDA": 2.934, "one-shot HSE06": 2.681}, {"member": "polar orthorhombic (Pca2₁), (010)", "note": "Its record lists doubts. With the dopants in the middle, the bonds of a face's layer change by 0.34 Å, though the film passes our mark, so the values that count from it include that rearrangement.", "r²SCAN+rVV10": 2.872, "r²SCAN": 2.8, "PBEsol": 2.498, "LDA": 2.75, "one-shot HSE06": 2.568}, {"member": "polar orthorhombic (Pca2₁), (100)", "note": "Its record lists doubts. With the dopants in the middle, the bonds of a face's layer change by 0.32 Å, though the film passes our mark, so the values that count from it include that rearrangement.", "r²SCAN+rVV10": 3.488, "r²SCAN": 3.422, "PBEsol": 3.055, "LDA": 3.244, "one-shot HSE06": 3.148}, {"member": "polar orthorhombic (Pca2₁), (111), with 1 × (OH⁻ added on the polarisation's positive face and H⁺ added on its negative one)", "note": "Its record lists doubts. Its top is the polarisation's negative face.", "r²SCAN+rVV10": 3.344, "r²SCAN": 3.285, "PBEsol": 2.936, "LDA": 3.117, "one-shot HSE06": 3.006}, {"member": "tetragonal (P4₂/nmc), (101)", "note": "Its record lists doubts. With the dopants in the middle, the bonds of a face's layer change by 0.35 Å, though the film passes our mark, so the values that count from it include that rearrangement.", "r²SCAN+rVV10": 2.997, "r²SCAN": 2.913, "PBEsol": 2.666, "LDA": 2.949, "one-shot HSE06": 2.667}], "agreement": {"margin": 0.03, "all methods": {"on_each_member's_sign": {"agree": 9, "disagree": 0}, "on_each_pair's_order": {"agree": 29, "disagree": 1, "too_close_to_tell": 6}}, "r²SCAN against r²SCAN+rVV10": {"on_each_member's_sign": {"agree": 9, "disagree": 0}, "on_each_pair's_order": {"agree": 35, "disagree": 0, "too_close_to_tell": 1}, "mean_difference": -0.0753, "mean_absolute_difference_as_percent_of_the_mean_size": 2.3, "mean_absolute_difference_in_changes_between_members_as_percent_of_their_mean_size": 4.4}, "PBEsol against r²SCAN+rVV10": {"on_each_member's_sign": {"agree": 9, "disagree": 0}, "on_each_pair's_order": {"agree": 32, "disagree": 0, "too_close_to_tell": 4}, "mean_difference": -0.383, "mean_absolute_difference_as_percent_of_the_mean_size": 11.8, "mean_absolute_difference_in_changes_between_members_as_percent_of_their_mean_size": 13.9}, "LDA against r²SCAN+rVV10": {"on_each_member's_sign": {"agree": 9, "disagree": 0}, "on_each_pair's_order": {"agree": 29, "disagree": 1, "too_close_to_tell": 6}, "mean_difference": -0.144, "mean_absolute_difference_as_percent_of_the_mean_size": 4.4, "mean_absolute_difference_in_changes_between_members_as_percent_of_their_mean_size": 26.6}, "one-shot HSE06 against r²SCAN+rVV10": {"on_each_member's_sign": {"agree": 9, "disagree": 0}, "on_each_pair's_order": {"agree": 34, "disagree": 0, "too_close_to_tell": 2}, "mean_difference": -0.34, "mean_absolute_difference_as_percent_of_the_mean_size": 10.5, "mean_absolute_difference_in_changes_between_members_as_percent_of_their_mean_size": 7.4}}}, {"quantity": "the solution energy in the top layer, against free NH3 and H2O at 0 K, in eV for each atom of the first-named dopant", "methods_and_checks": ["Single points, in VASP unless another code is named, on r²SCAN+rVV10 structures that the learned potential PET-MAD searched, at 0 K with static nuclei. One-shot HSE06 is HSE06's energy and levels on r²SCAN+rVV10's orbitals, without self-consistency. Each member is in the lowest form that was found to keep its phase and its dopants' depth, and their sites in those needn't be alike. r²SCAN+rVV10's segregation energies, against 4 estimated from annealed surfaces (Y in ZrO2 and Al2O3, Ca in MgO and Mg in Al2O3): 143% off on average (our mark is 50%), and 3 are too large in size; 4 of 4 have the right sign. This missed our marks. Their trends across dopants, and the solution energies, are unchecked. A search with twice the effort, from another seed, found a lower form, by over 0.05 eV a cell, in 3 of 35 of the dopants' depths that keep their phase. The largest gain was 1.05 eV a cell, or 70% of their mean solution energy."], "members": [{"member": "antipolar orthorhombic (Pbca), (001)", "note": "Its record lists doubts. With the dopants in the second layer, the O vacancy has ended at or partly at the top face, so the values there include its own segregation. With the dopants in the middle, the bonds of a face's layer change by 0.45 Å, though the film passes our mark, so the values that count from it include that rearrangement. Both faces are grooved, as each outer plane has only half of its cations, in ridges. The layers here are equal groups of cations in order of height, so the top one is the ridge and half of the plane under it, and the second has the rest of that plane and half of the next. The middle has that one's other half, so a dopant there can lie as near a face as one in the second layer. Depths count from halfway up the ridge.", "r²SCAN+rVV10": 2.164, "r²SCAN": 2.122, "PBEsol": 1.854, "LDA": 2.028, "one-shot HSE06": 1.851}, {"member": "monoclinic (P2₁/c), (-111)", "note": "Its record lists doubts. With the dopants in the second layer, the O vacancy has ended at or partly at the top face, so the values there include its own segregation.", "r²SCAN+rVV10": 2.813, "r²SCAN": 2.771, "PBEsol": 2.521, "LDA": 2.724, "one-shot HSE06": 2.56}, {"member": "monoclinic (P2₁/c), (001)", "note": "Its record lists doubts. With the dopants in the second layer, the O vacancy has ended at or partly at the top face, so the values there include its own segregation.", "r²SCAN+rVV10": 2.691, "r²SCAN": 2.697, "PBEsol": 2.316, "LDA": 2.394, "one-shot HSE06": 2.465}, {"member": "monoclinic (P2₁/c), (111)", "note": "Its record lists doubts. With the dopants in the second layer, the O vacancy has ended at or partly at the top face, so the values there include its own segregation.", "r²SCAN+rVV10": 2.762, "r²SCAN": 2.723, "PBEsol": 2.45, "LDA": 2.636, "one-shot HSE06": 2.488}, {"member": "polar orthorhombic (Pca2₁), (001), with 2 × (OH⁻ added on the polarisation's positive face and H⁺ added on its negative one)", "note": "Its record lists doubts. With the dopants in the middle, the bonds of a face's layer change by 0.39 Å, though the film passes our mark, so the values that count from it include that rearrangement. Its top is the polarisation's negative face.", "r²SCAN+rVV10": 2.031, "r²SCAN": 1.972, "PBEsol": 1.766, "LDA": 1.969, "one-shot HSE06": 1.768}, {"member": "polar orthorhombic (Pca2₁), (010)", "note": "Its record lists doubts. With the dopants in the middle, the bonds of a face's layer change by 0.34 Å, though the film passes our mark, so the values that count from it include that rearrangement.", "r²SCAN+rVV10": 2.716, "r²SCAN": 2.678, "PBEsol": 2.403, "LDA": 2.622, "one-shot HSE06": 2.455}, {"member": "polar orthorhombic (Pca2₁), (100)", "note": "Its record lists doubts. With the dopants in the middle, the bonds of a face's layer change by 0.32 Å, though the film passes our mark, so the values that count from it include that rearrangement.", "r²SCAN+rVV10": 2.992, "r²SCAN": 2.91, "PBEsol": 2.582, "LDA": 2.784, "one-shot HSE06": 2.586}, {"member": "polar orthorhombic (Pca2₁), (111), with 1 × (OH⁻ added on the polarisation's positive face and H⁺ added on its negative one)", "note": "Its record lists doubts. Its top is the polarisation's negative face.", "r²SCAN+rVV10": 2.493, "r²SCAN": 2.441, "PBEsol": 2.254, "LDA": 2.462, "one-shot HSE06": 2.241}, {"member": "tetragonal (P4₂/nmc), (101)", "note": "Its record lists doubts. With the dopants in the middle, the bonds of a face's layer change by 0.35 Å, though the film passes our mark, so the values that count from it include that rearrangement.", "r²SCAN+rVV10": 2.692, "r²SCAN": 2.592, "PBEsol": 2.385, "LDA": 2.675, "one-shot HSE06": 2.347}], "agreement": {"margin": 0.03, "all methods": {"on_each_member's_sign": {"agree": 9, "disagree": 0}, "on_each_pair's_order": {"agree": 28, "disagree": 4, "too_close_to_tell": 4}}, "r²SCAN against r²SCAN+rVV10": {"on_each_member's_sign": {"agree": 9, "disagree": 0}, "on_each_pair's_order": {"agree": 32, "disagree": 0, "too_close_to_tell": 4}, "mean_difference": -0.0498, "mean_absolute_difference_as_percent_of_the_mean_size": 2.0, "mean_absolute_difference_in_changes_between_members_as_percent_of_their_mean_size": 9.5}, "PBEsol against r²SCAN+rVV10": {"on_each_member's_sign": {"agree": 9, "disagree": 0}, "on_each_pair's_order": {"agree": 33, "disagree": 0, "too_close_to_tell": 3}, "mean_difference": -0.314, "mean_absolute_difference_as_percent_of_the_mean_size": 12.1, "mean_absolute_difference_in_changes_between_members_as_percent_of_their_mean_size": 16.7}, "LDA against r²SCAN+rVV10": {"on_each_member's_sign": {"agree": 9, "disagree": 0}, "on_each_pair's_order": {"agree": 30, "disagree": 2, "too_close_to_tell": 4}, "mean_difference": -0.118, "mean_absolute_difference_as_percent_of_the_mean_size": 4.5, "mean_absolute_difference_in_changes_between_members_as_percent_of_their_mean_size": 28.9}, "one-shot HSE06 against r²SCAN+rVV10": {"on_each_member's_sign": {"agree": 9, "disagree": 0}, "on_each_pair's_order": {"agree": 31, "disagree": 0, "too_close_to_tell": 5}, "mean_difference": -0.288, "mean_absolute_difference_as_percent_of_the_mean_size": 11.1, "mean_absolute_difference_in_changes_between_members_as_percent_of_their_mean_size": 17.8}}}, {"quantity": "the change in the top's vacuum level over the bottom's, with the dopants in the top layer, in eV", "methods_and_checks": [{"for": ["antipolar orthorhombic (Pbca), (001)", "monoclinic (P2₁/c), (-111)", "monoclinic (P2₁/c), (001)", "monoclinic (P2₁/c), (111)", "polar orthorhombic (Pca2₁), (010)", "polar orthorhombic (Pca2₁), (100)", "tetragonal (P4₂/nmc), (101)"], "about": "Single points, in VASP unless another code is named, on r²SCAN+rVV10 structures that the learned potential PET-MAD searched, at 0 K with static nuclei. One-shot HSE06 is HSE06's energy and levels on r²SCAN+rVV10's orbitals, without self-consistency. Each member is in the lowest form that was found to keep its phase and its dopants' depth, and their sites in those needn't be alike. It hasn't been checked against measurements. A search with twice the effort, from another seed, found a lower form, by over 0.05 eV a cell, in 3 of 35 of the dopants' depths that keep their phase. The largest gain was 1.05 eV a cell, or 70% of their mean solution energy. A doped film often has several nearly tied forms, and which is lowest can change the vacuum's step by 1 eV, or as much as its whole size."}, {"for": ["polar orthorhombic (Pca2₁), (001), with 2 × (OH⁻ added on the polarisation's positive face and H⁺ added on its negative one)", "polar orthorhombic (Pca2₁), (111), with 1 × (OH⁻ added on the polarisation's positive face and H⁺ added on its negative one)"], "about": "Single points, in VASP unless another code is named, on r²SCAN+rVV10 structures that the learned potential PET-MAD searched, at 0 K with static nuclei. One-shot HSE06 is HSE06's energy and levels on r²SCAN+rVV10's orbitals, without self-consistency. Each member is in the lowest form that was found to keep its phase and its dopants' depth, and their sites in those needn't be alike. It hasn't been checked against measurements. A search with twice the effort, from another seed, found a lower form, by over 0.05 eV a cell, in 3 of 35 of the dopants' depths that keep their phase. The largest gain was 1.05 eV a cell, or 70% of their mean solution energy. With hydrogen on the faces, the levels depend on which of several nearly tied arrangements is lowest. In 33 of our first 94 watered films with several forms, those within 0.1 eV of each other differed by over 0.5 eV in the vacuum's step, and by up to 1.9 eV, or 30% of an ionisation energy. A doped film often has several nearly tied forms, and which is lowest can change the vacuum's step by 1 eV, or as much as its whole size."}], "members": [{"member": "antipolar orthorhombic (Pbca), (001)", "note": "Its record lists doubts. With the dopants in the second layer, the O vacancy has ended at or partly at the top face, so the values there include its own segregation. With the dopants in the middle, the bonds of a face's layer change by 0.45 Å, though the film passes our mark, so the values that count from it include that rearrangement. Both faces are grooved, as each outer plane has only half of its cations, in ridges. The layers here are equal groups of cations in order of height, so the top one is the ridge and half of the plane under it, and the second has the rest of that plane and half of the next. The middle has that one's other half, so a dopant there can lie as near a face as one in the second layer. Depths count from halfway up the ridge.", "r²SCAN+rVV10": -1.05, "r²SCAN": -1.06, "PBEsol": -0.97, "LDA": -0.96}, {"member": "monoclinic (P2₁/c), (-111)", "note": "Its record lists doubts. With the dopants in the second layer, the O vacancy has ended at or partly at the top face, so the values there include its own segregation.", "r²SCAN+rVV10": -0.38, "r²SCAN": -0.39, "PBEsol": -0.35, "LDA": -0.36}, {"member": "monoclinic (P2₁/c), (001)", "note": "Its record lists doubts. With the dopants in the second layer, the O vacancy has ended at or partly at the top face, so the values there include its own segregation. ", "r²SCAN+rVV10": -0.08, "r²SCAN": -0.08, "PBEsol": -0.09, "LDA": -0.09}, {"member": "monoclinic (P2₁/c), (111)", "note": "Its record lists doubts. With the dopants in the second layer, the O vacancy has ended at or partly at the top face, so the values there include its own segregation.", "r²SCAN+rVV10": -0.72, "r²SCAN": -0.72, "PBEsol": -0.66, "LDA": -0.66}, {"member": "polar orthorhombic (Pca2₁), (001), with 2 × (OH⁻ added on the polarisation's positive face and H⁺ added on its negative one)", "note": "Its record lists doubts. With the dopants in the middle, the bonds of a face's layer change by 0.39 Å, though the film passes our mark, so the values that count from it include that rearrangement. Its top is the polarisation's negative face.", "r²SCAN+rVV10": 1.19, "r²SCAN": 1.19, "PBEsol": 1.14, "LDA": 1.15}, {"member": "polar orthorhombic (Pca2₁), (010)", "note": "Its record lists doubts. With the dopants in the middle, the bonds of a face's layer change by 0.34 Å, though the film passes our mark, so the values that count from it include that rearrangement.", "r²SCAN+rVV10": -0.33, "r²SCAN": -0.33, "PBEsol": -0.31, "LDA": -0.31}, {"member": "polar orthorhombic (Pca2₁), (100)", "note": "Its record lists doubts. With the dopants in the middle, the bonds of a face's layer change by 0.32 Å, though the film passes our mark, so the values that count from it include that rearrangement.", "r²SCAN+rVV10": -0.26, "r²SCAN": -0.26, "PBEsol": -0.27, "LDA": -0.25}, {"member": "polar orthorhombic (Pca2₁), (111), with 1 × (OH⁻ added on the polarisation's positive face and H⁺ added on its negative one)", "note": "Its record lists doubts. Its top is the polarisation's negative face.", "r²SCAN+rVV10": 0.33, "r²SCAN": 0.33, "PBEsol": 0.31, "LDA": 0.29}, {"member": "tetragonal (P4₂/nmc), (101)", "note": "Its record lists doubts. With the dopants in the middle, the bonds of a face's layer change by 0.35 Å, though the film passes our mark, so the values that count from it include that rearrangement.", "r²SCAN+rVV10": 0.3, "r²SCAN": 0.3, "PBEsol": 0.26, "LDA": 0.24}], "agreement": {"margin": 0.05, "all methods": {"on_each_member's_sign": {"agree": 9, "disagree": 0}, "on_each_pair's_order": {"agree": 33, "disagree": 0, "too_close_to_tell": 3}}, "r²SCAN against r²SCAN+rVV10": {"on_each_member's_sign": {"agree": 9, "disagree": 0}, "on_each_pair's_order": {"agree": 34, "disagree": 0, "too_close_to_tell": 2}, "mean_difference": -0.00222, "mean_absolute_difference_as_percent_of_the_mean_size": 0.4, "mean_absolute_difference_in_changes_between_members_as_percent_of_their_mean_size": 0.5}, "PBEsol against r²SCAN+rVV10": {"on_each_member's_sign": {"agree": 9, "disagree": 0}, "on_each_pair's_order": {"agree": 33, "disagree": 0, "too_close_to_tell": 3}, "mean_difference": 0.00667, "mean_absolute_difference_as_percent_of_the_mean_size": 6.9, "mean_absolute_difference_in_changes_between_members_as_percent_of_their_mean_size": 6.9}, "LDA against r²SCAN+rVV10": {"on_each_member's_sign": {"agree": 9, "disagree": 0}, "on_each_pair's_order": {"agree": 34, "disagree": 0, "too_close_to_tell": 2}, "mean_difference": 0.00556, "mean_absolute_difference_as_percent_of_the_mean_size": 7.5, "mean_absolute_difference_in_changes_between_members_as_percent_of_their_mean_size": 7.7}}}, {"quantity": "the segregation energy from the middle to the bottom layer, in eV for each atom of the first-named dopant", "methods_and_checks": ["Single points, in VASP unless another code is named, on r²SCAN+rVV10 structures that the learned potential PET-MAD searched, at 0 K with static nuclei. One-shot HSE06 is HSE06's energy and levels on r²SCAN+rVV10's orbitals, without self-consistency. Each member is in the lowest form that was found to keep its phase and its dopants' depth, and their sites in those needn't be alike. r²SCAN+rVV10's segregation energies, against 4 estimated from annealed surfaces (Y in ZrO2 and Al2O3, Ca in MgO and Mg in Al2O3): 143% off on average (our mark is 50%), and 3 are too large in size; 4 of 4 have the right sign. This missed our marks. Their trends across dopants, and the solution energies, are unchecked. A search with twice the effort, from another seed, found a lower form, by over 0.05 eV a cell, in 3 of 35 of the dopants' depths that keep their phase. The largest gain was 1.05 eV a cell, or 70% of their mean solution energy."], "members": [{"member": "polar orthorhombic (Pca2₁), (001), with 2 × (OH⁻ added on the polarisation's positive face and H⁺ added on its negative one)", "note": "Its record lists doubts. With the dopants in the middle, the bonds of a face's layer change by 0.39 Å, though the film passes our mark, so the values that count from it include that rearrangement. Its top is the polarisation's negative face.", "r²SCAN+rVV10": -0.705, "r²SCAN": -0.71, "PBEsol": -0.62, "LDA": -0.596, "one-shot HSE06": -0.666}, {"member": "polar orthorhombic (Pca2₁), (111), with 1 × (OH⁻ added on the polarisation's positive face and H⁺ added on its negative one)", "note": "Its record lists doubts. Its top is the polarisation's negative face.", "r²SCAN+rVV10": -1.194, "r²SCAN": -1.185, "PBEsol": -0.999, "LDA": -0.982, "one-shot HSE06": -1.128}], "agreement": {"margin": 0.03, "all methods": {"on_each_member's_sign": {"agree": 2, "disagree": 0}, "on_each_pair's_order": {"agree": 1, "disagree": 0}}, "r²SCAN against r²SCAN+rVV10": {"on_each_member's_sign": {"agree": 2, "disagree": 0}, "on_each_pair's_order": {"agree": 1, "disagree": 0}, "mean_difference": 0.002, "mean_absolute_difference_as_percent_of_the_mean_size": 0.7, "mean_absolute_difference_in_changes_between_members_as_percent_of_their_mean_size": 2.9}, "PBEsol against r²SCAN+rVV10": {"on_each_member's_sign": {"agree": 2, "disagree": 0}, "on_each_pair's_order": {"agree": 1, "disagree": 0}, "mean_difference": 0.14, "mean_absolute_difference_as_percent_of_the_mean_size": 14.7, "mean_absolute_difference_in_changes_between_members_as_percent_of_their_mean_size": 22.5}, "LDA against r²SCAN+rVV10": {"on_each_member's_sign": {"agree": 2, "disagree": 0}, "on_each_pair's_order": {"agree": 1, "disagree": 0}, "mean_difference": 0.16, "mean_absolute_difference_as_percent_of_the_mean_size": 16.9, "mean_absolute_difference_in_changes_between_members_as_percent_of_their_mean_size": 21.1}, "one-shot HSE06 against r²SCAN+rVV10": {"on_each_member's_sign": {"agree": 2, "disagree": 0}, "on_each_pair's_order": {"agree": 1, "disagree": 0}, "mean_difference": 0.0525, "mean_absolute_difference_as_percent_of_the_mean_size": 5.5, "mean_absolute_difference_in_changes_between_members_as_percent_of_their_mean_size": 5.5}}}]}